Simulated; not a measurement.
{"formula": "Hf3Co2Ni", "space_group": "Cmmm", "property": "magnetocrystalline anisotropy and orbital moments", "method": {"name": "r²SCAN with spin–orbit coupling, in the projected form, by second variation, summed by tetrahedra", "program": "dft", "known_error": "On 20 ferromagnetic metals in our tests, given their measured structures and orders, it had the measured easy direction for 16 and the anisotropy constant within a factor of two for 10, but another order can reverse its sign. r²SCAN has no unique form for spins that can tilt. On 60 random magnets with small cells, in the DFT code but with smearing, older PAW data and coarser k-meshes, the spin–orbit part in its multicollinear form, which we trust less, differed from the projected form's by a median of 21%, and had the other sign for 6. In the projected form, second variation came within 10% of self-consistent runs for 56 of the 58 of those that had both."}, "notes": ["With so heavy an element, second variation can be a third off a self-consistent result.", "The anisotropy is for 0 K, and includes the dipolar energy. We haven't tested the orbital moments against measurements.", "An element's sites are numbered as they come in the structure.", "The remaining notes are on the crystal's structure and ground state.", "r²SCAN puts the magnetic metals Cr, Fe and Co too low in energy beside many of their compounds, so one that has been made can seem unstable, most of all where that element is among its competing phases.", "r²SCAN can give a metal moments that are too large, or that the real one lacks, and can choose the wrong order."], "caution": "The crystal's structure or ground state is in some doubt; see the notes after the results.", "structure": {"cell": {"a": 4.482, "b": 13.458, "c": 3.159}, "sites": [["Hf", "2a", 0, 0, 0], ["Hf", "4i", 0, 0.3331, 0], ["Co", "4j", 0, 0.1668, 0.5], ["Ni", "2c", 0.5, 0, 0.5]], "relaxed_in": "r²SCAN", "starting_structure": "a calculated one from the Alexandria database"}, "values": {"anisotropy_constant_MJ_per_m3": 0.94, "anisotropy_energy_meV_per_magnetic_atom": 0.28, "easy_axis": "a", "hard_axis": "b", "direction_is_clear_of_the_k_point_error": true, "spin_magnetisation_T": 0.07, "orbital_moments_μB": {"spins along a": {"Hf1": -0.013, "Hf2": -0.007, "Co": 0.067, "Ni": 0.035}, "spins along c": {"Hf1": -0.011, "Hf2": -0.012, "Co": 0.069, "Ni": 0.04}}}, "ground_state": {"method": "r²SCAN", "program": "dft", "energy_above_hull_meV_per_atom": 61, "magnetic_order": "ferrimagnetic", "kind_of_order_is_decided_in_this_method": false}, "notes_on_the_results": {"notes": ["In the calculated order, spins are parallel out to 3.16 Å, and opposed in 1/7 of the Co–Co pairs at 4.48 Å and in 1/3 at 5.48 Å. The real crystal's pattern can be another.", "Spin–orbit coupling is added to the collinear state by second variation. In r²SCAN the spin moments within atomic spheres are Hf1 0.06; Hf2 0.16 and −0.11; Co 1.48 and −1.44; Ni 0.38 μB. The magnetic atoms are taken to be those of Co.", "The easiest direction is a. Spins along c cost 0.279 meV per magnetic atom more, and along b, the hardest, 0.298. The barrier between the first two is K = 0.94 MJ/m³, to within about 0.06 from the k-points and how they are summed.", "In meV per magnetic atom, the energy along c less that along a is made of +0.252 from spin–orbit coupling in second variation with smearing, +0.030 from removing the smearing and −0.003 from the dipolar fields between the atoms (without a sample's shape). Half the change in each element's spin–orbit energy is Hf +0.285, Co −0.025, Ni +0.039. That splits what two elements cause together equally between them, and would add up to the first part if second order were exact.", "Orbital moments are means over a site's atoms, projected on orthogonalised (Löwdin) atomic orbitals, in second variation, and positive where parallel to the atom's spin.", "The anisotropy field 2|K|/M would be 31.8 T and the hardness 14.66, but no field, magnetic hardness or energy product is given as a value where μ₀M is under 0.2 T.", "The dipolar part is summed over the spin density of the run without spin–orbit coupling. It leaves out each atom's field on itself, taking an atom to be all the points that lie nearest to it.", "In its projected form, r²SCAN sees the spin density only along the direction that is being tested, so a tilt of the spins away from that direction has no exchange field.", "The finest k-mesh has 7,938 points. The directions' energies are summed on it by tetrahedra, which have no smearing but converge more slowly with the k-mesh. The density, the spin and orbital moments and the elements' shares have a Gaussian smearing of 0.1 eV. The PAW data and the cutoff, of 561 eV, are the defaults of the DFT code.", "The remaining notes are on the crystal's structure and ground state.", "The magnetic order is undecided, since the lowest states are too close to rank with confidence.", "In its magnetic order, a distortion shifts atoms by up to 0.02 Å, which is averaged out in the structure that is given."]}, "run_times": {"this_property": ["r²SCAN single point (12 atoms, 294 k-points, spin-polarised): 2.5 min on 8 vCPUs (Intel Xeon).", "NumPy and SciPy, dipolar sum over the spin density: 12 s on 8 vCPUs (Intel Xeon).", "r²SCAN single point with force-theorem magnetic anisotropy, continued from the converged state, 2 runs (12 atoms, 294 k-points, spin-polarised): 17 min (2,352-point k-mesh for the non-self-consistent bands) and 38 min (7,938-point k-mesh for the non-self-consistent bands) on 8 vCPUs (Intel Xeon).", "Together these used 7.6 vCPU-hours."]}}